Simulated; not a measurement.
{"series": "AlI3* → AlI2* + I* on IrAl(110)", "what_changes": "the layer that covers the face", "about": "These values are gathered from the members' own records, and the series may have further members that aren't given here. A pair of members is compared in the methods that have both. The methods disagree on it if two put it in opposite orders, each by more than any stated margin, and it's otherwise too close to tell if one is within that margin. Signs are counted likewise. A percentage is null where the mean size is within the margin. Agreement between methods doesn't show that they're right.", "quantities": [{"quantity": "the top above the free molecule, in eV", "methods_and_checks": ["Plane-wave PAW DFT. rev-vdW-DF2 made the structures and vibrations, from starts that learned potentials proposed, and r²SCAN+rVV10, optB88-vdW and RPBE are single points on those structures. optB88-vdW is close kin to rev-vdW-DF2, so their agreement shows little. RPBE has no dispersion, so it binds large fragments too weakly, to the slab and to each other. A star marks what is adsorbed. Energies are electronic, with no zero-point energy unless they say so. PET-MAD ran with D3 dispersion. A covered cell keeps its whole layer, and no barrier to getting through that is counted. Against 15 barriers of small molecules on Ru, Rh, Ir and NiAl, derived from measurements (three are those of functionals that match molecular beams, one of them RPBE), the mean absolute error was 0.41 eV (46% of the mean size) in rev-vdW-DF2, 0.50 (55%) in r²SCAN+rVV10, 0.35 (39%) in optB88-vdW and 0.16 (18%) in RPBE. On average rev-vdW-DF2 put the 7 from the gas 0.56 eV (77%) too low, the 5 splittings on the surface 0.29 eV (31%) too low and the 3 recombinations 0.28 eV (22%) too high. In rev-vdW-DF2, 29 differences between them of over 0.2 eV (0.87 on average) were 58% off, and 86% had the right sign. So rev-vdW-DF2 missed our pass mark (0.2 eV and 25%, with differences under 50% off and 85% right in sign). RPBE met it. Trends between faces are barely tested. No measured case had a halogen, a precursor or a large ligand, or was on Mo or a silicide. That check is of clean faces. Among spectators only two values were checked, water's binding among O on Ru and CO's barrier to burning among O on Rh (with 0.44 of a layer, against the measured 0.5), and the mean absolute error was 0.18 eV (20% of the mean size) in rev-vdW-DF2, 0.33 (37%) in r²SCAN+rVV10, 0.18 (21%) in optB88-vdW and 0.27 (30%) in RPBE. These are too few for a pass."], "members": [{"member": "none", "rev-vdW-DF2": -3.23, "r²SCAN+rVV10": -3.59, "optB88-vdW": -3.14, "RPBE": -1.91}, {"member": "CH2CHCH2*, 3 in the cell, or 2.9 a nm²", "note": "Its own record lists doubts.", "rev-vdW-DF2": -2.3, "r²SCAN+rVV10": -2.7, "optB88-vdW": -2.25, "RPBE": -0.21}, {"member": "PF3*, 3 in the cell, or 2.9 a nm²", "note": "Its own record lists doubts. ", "rev-vdW-DF2": -2.66, "r²SCAN+rVV10": -3.19, "optB88-vdW": -2.62, "RPBE": -0.57}, {"member": "Al*, 4 in the cell, or 3.9 a nm²", "note": "Its own record lists doubts.", "rev-vdW-DF2": -2.38, "r²SCAN+rVV10": -2.68, "optB88-vdW": -2.47, "RPBE": -1.8}, {"member": "I*, 5 in the cell, or 4.9 a nm²", "note": "Its own record lists doubts.", "rev-vdW-DF2": -0.48, "r²SCAN+rVV10": -0.4, "optB88-vdW": -0.52, "RPBE": 1.6}, {"member": "Cl*, 8 in the cell, or 7.8 a nm²", "note": "The saddle's mode hardly changes the reacting Al–I distance, so it's mainly another motion, such as a turn, a slide or an approach to the slab. Its own record lists doubts.", "rev-vdW-DF2": -0.25, "r²SCAN+rVV10": -0.54, "optB88-vdW": -0.23, "RPBE": 1.3}, {"member": "F*, 10 in the cell, or 9.8 a nm²", "note": "Its own record lists doubts. ", "rev-vdW-DF2": -3.02, "r²SCAN+rVV10": -3.61, "optB88-vdW": -2.89, "RPBE": -1.32}, {"member": "Ir*, 16 in the cell, or 15.6 a nm²", "note": "Its own record lists doubts.", "rev-vdW-DF2": -3.44, "r²SCAN+rVV10": -3.85, "optB88-vdW": -3.29, "RPBE": -1.63}], "agreement": {"margin": 0.05, "all methods but RPBE": {"on_each_member's_sign": {"agree": 8, "disagree": 0}, "on_each_pair's_order": {"agree": 25, "disagree": 1, "too_close_to_tell": 2}}, "all methods": {"on_each_member's_sign": {"agree": 6, "disagree": 2}, "on_each_pair's_order": {"agree": 21, "disagree": 5, "too_close_to_tell": 2}}, "r²SCAN+rVV10 against rev-vdW-DF2": {"on_each_member's_sign": {"agree": 8, "disagree": 0}, "on_each_pair's_order": {"agree": 25, "disagree": 1, "too_close_to_tell": 2}, "mean_difference": -0.35, "mean_absolute_difference_as_percent_of_the_mean_size": 16.7, "mean_absolute_difference_in_changes_between_members_as_percent_of_their_mean_size": 16.3}, "optB88-vdW against rev-vdW-DF2": {"on_each_member's_sign": {"agree": 8, "disagree": 0}, "on_each_pair's_order": {"agree": 28, "disagree": 0}, "mean_difference": 0.0437, "mean_absolute_difference_as_percent_of_the_mean_size": 3.4, "mean_absolute_difference_in_changes_between_members_as_percent_of_their_mean_size": 7.1}, "RPBE against rev-vdW-DF2": {"on_each_member's_sign": {"agree": 6, "disagree": 2}, "on_each_pair's_order": {"agree": 23, "disagree": 5}, "mean_difference": 1.65, "mean_absolute_difference_as_percent_of_the_mean_size": 74.4, "mean_absolute_difference_in_changes_between_members_as_percent_of_their_mean_size": 41.8}}}]}